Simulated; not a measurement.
{"material": "amorphous SiO₂/largely crystalline HfO₂ with an oxide layer of 75% Tb and 25% Mg", "family": "dipole layers between amorphous silica and largely crystalline hafnia", "design": {"dopant": "Tb", "codopant": "Mg", "share": 25}, "added_cations_1e14_per_cm2": {"Mg": 1.81, "Tb": 5.44}, "method": "Learned potentials made this structure. NEP89 quenched the two films, and PET-MAD relaxed them, and then, with every mass set to 25 u, melted the middle of the stack at 5000 K, held it at 3200 K for 4.5 ps, cooled it to 1400 K in 9 ps and then to 100 K, and relaxed it. r²SCAN in our DFT code at 500 eV (PAW, Γ point, dipole correction) then relaxed it for up to 12 steps, towards 0.12 eV/Å. Atoms tagged 0 stayed where the potentials put them, and those tagged 2 moved as one body. The undoped stacks' and crystalline oxides' values were calculated beforehand in our DFT code, with the same PAW files. A threshold shift is the vacuum step of a blank, which is the same stack with a layer of HfO₂, less this stack's. The learned potential is poor for open 4f shells, so it melted Y in place of Tb, and only the DFT relaxation tells the two apart. There Tb is trivalent, with its 4f electrons held in the core, so their levels are left out of the gap.", "check_against_measurements": "This method missed its check: for six elements, differences between mean shifts were 0.32 V off, where 0.25 was allowed and predicting no change gives 0.44. That supports a large change's direction, and not its size. The other quantities are unchecked. No measured shift was compared for Tb.", "limits": "There is no silicon channel, gate metal or fixed charge, and the layer was put at the interface by hand. The potentials have no explicit long-range electrostatics. PET-MAD's energies favour large dipoles more than r²SCAN's do, so it probably exaggerates differences between layers. The slab's free faces can set its gap. The melt's height is fixed by an assumed volume for each oxide, which the added thickness mostly repeats.", "note": "This is one small glass. Its step scatters from glass to glass by 0.6 to 1.2 V, depending on the layer, so only the mean of many is a prediction. A state's shares are as our DFT code divides it among the atoms, and another division would give other shares.", "caution": "Some of these results are doubtful; see the notes after them.", "zero_of_the_shifts": "The blank only adds HfO₂ to HfO₂, which should shift nothing, yet its vacuum step lies 0.26 ± 0.05 V from that of the stack with no layer, for an unknown cause. So the zero of these shifts is unsure by about that much, and those from the blank were mostly more negative than the measured ones.", "threshold_shift_of_all_cells_V": {"mean": -0.389, "standard_error": 0.071, "cells": 128, "mean_from_the_stack_with_no_layer": -0.124}, "r2SCAN": {"vacuum_step_hafnia_less_silica_eV": -1.458, "slab_gap_eV": 3.903, "highest_filled_state_shares": {"O": 0.93, "Si": 0.0, "Hf": 0.05, "Mg": 0.0, "Tb": 0.01}, "lowest_empty_state_shares": {"O": 0.4, "Si": 0.0, "Hf": 0.59, "Mg": 0.0, "Tb": 0.01}, "threshold_shift_V": -0.15, "largest_force_left_eV_per_angstrom": 0.063, "dopants": {"Mg": {"effective_coordination_number": 3.83, "oxygen_bond_angstrom": 2.017, "share_of_its_oxygens_on_Si": 0.12, "share_of_its_oxygens_on_Hf": 0.88}, "Tb": {"effective_coordination_number": 6.2, "oxygen_bond_angstrom": 2.326, "share_of_its_oxygens_on_Si": 0.38, "share_of_its_oxygens_on_Hf": 0.62}}, "Si_O_Si_bridges": 45, "oxygens_on_one_Si": 7, "O_O_bonds": 0}, "structure_from_the_learned_potentials": {"cell_angstrom": [10.5, 10.5, 29.0], "elements": "O O O Si O Si O Si O O O Si Si O Si O Si O O Si O O O Si Si O O O Si Si O Si O Si O Si O Si O Si O O Si O Si O O O O Si O O O O O O O O O O Si O Si O Si O O O O O Si O Hf Hf O Hf O O O O O O Hf O Hf Hf O Hf O Hf O O O O O Hf Hf Hf O O Hf O Hf O O O O Hf Hf O O O Hf O O O Hf O O Hf O O O Hf O O O O O O Hf O Hf O O O Hf O O Hf O O Hf O Mg Tb O Tb O O O Tb Tb O O O O O Mg O O Tb Tb", "tags": "1110100110100011111010010000001110010101011001001011010100111100100011102221121221221211112211121112121211212121221211222122212121112122121212211111111111111111111", "positions_angstrom": [[2.558, 5.877, 10.16], [10.281, 2.543, 11.382], [4.57, 0.401, 10.035], [3.048, 6.274, 8.668], [6.047, 6.386, 10.306], [3.704, 4.766, 6.202], [3.866, 1.414, 7.713], [5.266, 9.839, 11.053], [2.003, 7.625, 12.154], [5.513, 8.206, 5.588], [6.523, 7.334, 12.845], [8.765, 9.824, 6.52], [5.03, 0.634, 8.53], [2.208, 0.648, 5.764], [2.372, 9.264, 12.065], [6.12, 8.87, 10.011], [5.683, 7.512, 9.199], [8.955, 8.245, 12.37], [8.465, 1.374, 9.983], [8.962, 6.721, 6.712], [6.425, 4.761, 12.22], [8.94, 5.704, 7.991], [10.147, 10.12, 5.676], [2.684, 6.224, 11.748], [7.987, 1.631, 8.507], [7.657, 6.452, 5.741], [0.04, 3.918, 9.148], [5.44, 9.821, 7.638], [5.764, 9.775, 6.031], [8.961, 4.293, 8.788], [4.092, 8.933, 11.746], [7.933, 7.869, 13.636], [0.8, 1.332, 9.29], [3.611, 1.467, 6.112], [2.461, 5.691, 5.599], [5.8, 6.208, 11.9], [8.666, 0.412, 7.71], [8.916, 1.713, 11.431], [1.766, 6.825, 7.846], [0.945, 10.201, 9.396], [6.324, 6.992, 7.785], [8.058, 4.284, 10.126], [2.434, 3.354, 12.332], [6.371, 1.542, 8.58], [6.106, 6.777, 6.18], [8.969, 0.325, 12.254], [8.414, 3.063, 7.858], [5.112, 5.533, 5.776], [2.103, 9.804, 10.469], [1.471, 6.856, 6.237], [0.702, 9.741, 12.613], [10.114, 9.549, 10.182], [4.819, 0.511, 5.436], [1.992, 4.949, 12.555], [8.879, 8.308, 7.116], [6.036, 0.009, 12.288], [3.632, 4.993, 7.823], [3.628, 3.132, 5.79], [4.232, 6.162, 12.175], [1.438, 2.608, 13.39], [9.83, 9.453, 11.794], [7.338, 9.216, 14.327], [1.202, 9.896, 6.182], [1.726, 8.403, 5.703], [7.873, 4.276, 11.747], [1.096, 9.805, 7.787], [4.09, 7.516, 8.866], [7.354, 10.024, 5.704], [9.077, 5.011, 12.446], [2.154, 3.078, 10.745], [0.74, 2.749, 10.053], [10.402, 6.494, 5.97], [4.123, 9.426, 23.13], [9.38, 9.421, 23.142], [5.269, 0.673, 23.564], [7.746, 9.342, 19.378], [9.514, 1.89, 14.684], [0.343, 2.421, 21.746], [6.673, 7.683, 19.964], [5.595, 5.925, 21.745], [5.266, 4.176, 23.56], [4.292, 7.095, 14.788], [4.119, 5.922, 23.13], [8.125, 2.421, 21.559], [5.392, 0.164, 17.119], [1.46, 0.673, 22.028], [7.948, 5.69, 18.318], [4.446, 2.271, 14.537], [6.364, 2.761, 14.587], [2.73, 5.918, 19.381], [0.346, 9.423, 21.747], [8.121, 5.925, 21.559], [10.469, 6.107, 17.595], [4.32, 9.084, 16.515], [6.742, 3.841, 19.84], [1.455, 7.672, 22.024], [9.69, 2.715, 16.705], [8.211, 2.161, 19.402], [4.34, 4.72, 19.461], [2.829, 0.678, 23.503], [4.195, 7.083, 16.673], [0.022, 7.667, 23.558], [6.099, 5.889, 19.164], [5.265, 7.673, 23.561], [9.268, 0.297, 19.324], [6.713, 0.756, 19.925], [8.084, 0.673, 23.521], [9.797, 5.574, 19.213], [4.12, 2.422, 23.132], [4.219, 7.354, 18.94], [2.868, 5.919, 21.541], [4.016, 0.254, 18.701], [1.457, 4.171, 22.025], [2.874, 9.434, 21.542], [2.734, 5.748, 17.307], [5.6, 9.426, 21.751], [2.139, 0.822, 17.881], [8.682, 4.261, 15.793], [2.826, 4.174, 23.498], [9.377, 2.419, 23.142], [0.34, 5.92, 21.742], [9.619, 3.483, 18.744], [8.08, 7.674, 23.516], [6.711, 4.174, 22.041], [0.022, 4.17, 23.56], [1.56, 9.377, 17.829], [2.873, 2.421, 21.541], [2.625, 2.76, 18.354], [2.826, 7.675, 23.493], [1.475, 0.515, 19.86], [0.363, 9.331, 19.363], [7.892, 2.086, 17.4], [9.375, 5.919, 23.141], [2.891, 1.565, 15.861], [8.079, 4.172, 23.515], [8.129, 9.431, 21.56], [2.586, 3.825, 16.69], [0.027, 0.67, 23.562], [1.636, 7.734, 19.948], [6.715, 0.674, 22.045], [5.322, 2.232, 17.481], [5.6, 2.423, 21.752], [6.71, 7.674, 22.042], [0.817, 3.817, 15.879], [8.871, 6.156, 16.45], [6.522, 3.823, 16.439], [1.212, 4.719, 19.867], [10.149, 3.995, 13.94], [8.575, 6.906, 14.715], [9.326, 8.043, 19.309], [5.713, 5.874, 17.175], [4.599, 2.517, 19.525], [7.409, 0.891, 13.948], [2.863, 10.086, 13.48], [7.871, 2.65, 12.232], [5.422, 0.486, 15.073], [0.468, 1.14, 16.785], [3.908, 2.889, 12.735], [3.444, 9.05, 19.602], [6.941, 9.608, 17.627], [4.2, 3.956, 15.567], [4.892, 9.003, 14.028], [1.14, 0.785, 14.523]]}, "structure_after_r2SCAN": {"cell_angstrom": [10.5, 10.5, 29.0], "elements": "O O O Si O Si O Si O O O Si Si O Si O Si O O Si O O O Si Si O O O Si Si O Si O Si O Si O Si O Si O O Si O Si O O O O Si O O O O O O O O O O Si O Si O Si O O O O O Si O Hf Hf O Hf O O O O O O Hf O Hf Hf O Hf O Hf O O O O O Hf Hf Hf O O Hf O Hf O O O O Hf Hf O O O Hf O O O Hf O O Hf O O O Hf O O O O O O Hf O Hf O O O Hf O O Hf O O Hf O Mg Tb O Tb O O O Tb Tb O O O O O Mg O O Tb Tb", "tags": "1110100110100011111010010000001110010101011001001011010100111100100011102221121221221211112211121112121211212121221211222122212121112122121212211111111111111111111", "positions_angstrom": [[2.542, 5.843, 10.136], [10.35, 2.535, 11.383], [4.58, 0.373, 10.03], [3.048, 6.274, 8.668], [6.06, 6.346, 10.273], [3.704, 4.766, 6.202], [3.866, 1.414, 7.713], [5.299, 9.796, 11.012], [2.042, 7.555, 12.136], [5.513, 8.206, 5.588], [6.546, 7.265, 12.796], [8.765, 9.824, 6.52], [5.03, 0.634, 8.53], [2.208, 0.648, 5.764], [2.424, 9.188, 12.002], [6.167, 8.846, 9.974], [5.687, 7.49, 9.194], [8.977, 8.19, 12.298], [8.504, 1.393, 9.972], [8.962, 6.721, 6.712], [6.457, 4.702, 12.204], [8.94, 5.704, 7.991], [10.147, 10.12, 5.676], [2.706, 6.15, 11.722], [7.987, 1.631, 8.507], [7.657, 6.452, 5.741], [0.04, 3.918, 9.148], [5.44, 9.821, 7.638], [5.764, 9.775, 6.031], [8.961, 4.293, 8.788], [4.134, 8.85, 11.666], [7.971, 7.787, 13.564], [0.792, 1.308, 9.285], [3.611, 1.467, 6.112], [2.461, 5.691, 5.599], [5.819, 6.134, 11.859], [8.666, 0.412, 7.71], [8.986, 1.693, 11.414], [1.766, 6.825, 7.846], [0.961, 10.179, 9.381], [6.324, 6.992, 7.785], [8.057, 4.268, 10.116], [2.548, 3.276, 12.217], [6.371, 1.542, 8.58], [6.106, 6.777, 6.18], [9.038, 0.28, 12.19], [8.414, 3.063, 7.858], [5.112, 5.533, 5.776], [2.132, 9.759, 10.428], [1.471, 6.856, 6.237], [0.743, 9.646, 12.56], [10.138, 9.499, 10.134], [4.819, 0.511, 5.436], [2.029, 4.848, 12.507], [8.879, 8.308, 7.116], [6.075, -0.042, 12.245], [3.632, 4.993, 7.823], [3.628, 3.132, 5.79], [4.254, 6.063, 12.112], [1.611, 2.468, 13.276], [9.866, 9.392, 11.74], [7.377, 9.118, 14.272], [1.202, 9.896, 6.182], [1.726, 8.403, 5.703], [7.915, 4.253, 11.735], [1.096, 9.805, 7.787], [4.09, 7.516, 8.866], [7.354, 10.024, 5.704], [9.115, 5.018, 12.399], [2.214, 3.051, 10.634], [0.768, 2.741, 10.012], [10.402, 6.494, 5.97], [4.184, 9.247, 22.936], [9.441, 9.242, 22.948], [5.331, 0.494, 23.37], [7.811, 9.171, 19.186], [9.619, 1.779, 14.535], [0.404, 2.242, 21.551], [6.724, 7.521, 19.769], [5.656, 5.746, 21.551], [5.327, 3.996, 23.365], [4.243, 6.961, 14.629], [4.18, 5.743, 22.935], [8.187, 2.242, 21.365], [5.482, 0.036, 16.992], [1.522, 0.494, 21.833], [8.003, 5.512, 18.141], [4.505, 2.128, 14.354], [6.408, 2.637, 14.424], [2.777, 5.736, 19.186], [0.407, 9.243, 21.553], [8.182, 5.745, 21.364], [10.552, 5.952, 17.47], [4.453, 8.924, 16.368], [6.803, 3.668, 19.656], [1.516, 7.492, 21.829], [9.764, 2.602, 16.54], [8.259, 1.985, 19.196], [4.403, 4.559, 19.275], [2.89, 0.498, 23.308], [4.219, 6.928, 16.504], [0.084, 7.488, 23.363], [6.152, 5.73, 18.984], [5.326, 7.494, 23.366], [9.314, 0.126, 19.142], [6.749, 0.584, 19.729], [8.145, 0.494, 23.326], [9.851, 5.416, 19.072], [4.181, 2.243, 22.938], [4.25, 7.184, 18.777], [2.93, 5.74, 21.346], [4.077, 0.102, 18.534], [1.518, 3.992, 21.83], [2.935, 9.254, 21.348], [2.789, 5.561, 17.133], [5.662, 9.247, 21.556], [2.198, 0.694, 17.743], [8.777, 4.138, 15.612], [2.887, 3.995, 23.304], [9.438, 2.239, 22.948], [0.402, 5.741, 21.548], [9.659, 3.32, 18.579], [8.141, 7.494, 23.321], [6.772, 3.994, 21.847], [0.084, 3.991, 23.365], [1.671, 9.215, 17.67], [2.934, 2.241, 21.347], [2.696, 2.612, 18.212], [2.888, 7.496, 23.298], [1.514, 0.348, 19.683], [0.423, 9.153, 19.167], [7.964, 1.925, 17.19], [9.436, 5.74, 22.947], [2.964, 1.454, 15.734], [8.14, 3.993, 23.321], [8.19, 9.251, 21.365], [2.685, 3.627, 16.519], [0.088, 0.491, 23.368], [1.671, 7.549, 19.758], [6.776, 0.495, 21.85], [5.403, 2.104, 17.332], [5.661, 2.244, 21.557], [6.771, 7.495, 21.848], [0.91, 3.668, 15.738], [8.957, 6.016, 16.319], [6.589, 3.704, 16.27], [1.263, 4.53, 19.69], [10.284, 3.878, 13.765], [8.63, 6.836, 14.636], [9.379, 7.872, 19.109], [5.761, 5.751, 16.993], [4.675, 2.348, 19.379], [7.506, 0.793, 13.91], [2.93, 10.02, 13.394], [7.967, 2.634, 12.231], [5.484, 0.384, 14.981], [0.524, 1.007, 16.664], [4.041, 2.84, 12.551], [3.473, 8.885, 19.386], [7.046, 9.467, 17.433], [4.277, 3.806, 15.38], [4.957, 8.898, 13.955], [1.195, 0.659, 14.426]]}, "notes_on_the_results": {"known_limit": "Where our DFT code holds a lanthanide's 4f shell in the core, it uses pslibrary's PAW files with an added f projector. That projector was set by agreement with VASP, so a repeat in VASP isn't wholly independent. "}, "run_times": ["melt and quench of 2 cells with the learned potential PET-MAD, 64 runs (163 atoms): 2,876 to 5,284 s each on 4 vCPUs (AMD EPYC, Intel Xeon).", "r²SCAN relaxation in our DFT code, 128 runs (163 atoms): 132 to 1,214 s each on 16 vCPUs (AMD EPYC, Intel Xeon).", "HSE06 single point in our DFT code, 4 runs (163 atoms): 536 to 1,090 s each on 16 vCPUs (AMD EPYC, Intel Xeon)."]}